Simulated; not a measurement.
{"formula": "ZnGeAs2", "space_group": "I-42d", "property": "lattice thermal conductivity", "of": {"temperature_K": 600}, "method": {"name": "the phonons' Boltzmann equation with three-phonon, four-phonon and isotope scattering, and wave-like tunnelling between branches, on forces from r²SCAN", "program": "The DFT code, phono3py 4.13 and FourPhonon 1.3, with our own scripts for the force constants", "known_error": "In our test of r²SCAN near 300 K on 44 crystals that are bonded in three dimensions, it lay typically 13% above single crystals' measured values and 50% above polycrystals', and one in ten was off by a factor of 2."}, "notes": ["The conductivity is a mean over directions, for the perfect lattice as it is at 0 K, whether or not that survives to this temperature.", "The force constants were fitted to the forces in 140 randomly displaced supercells, with Born charges found by perturbation theory with r²SCAN.", "The strongest bonds set the cubic forces' share, which says little of a loosely held atom.", "The carriers' medians are weighted by the heat that each mode carries, and that of the free path needn't be the product of the other two. These medians follow whichever modes still carry the heat, so more scattering can raise them.", "Branches are counted from the lowest at each wavevector.", "The phonons' mesh has 1,210 wavevectors, and a listed mode's share of the heat is that of all its equivalent wavevectors together. The modes nearest Γ also stand for the longer waves that the mesh misses, so their shares, and those of the lowest frequencies, depend on the mesh. The four-phonon rates are sampled at random, so the lifetime and share of a mode that is scattered mostly that way can be far off.", "Tunnelling between branches is in the conductivity, and is left out of the shares of the heat and of the medians. Tunnelling isn't calculated again for any figure in grains, with one isotope or without four-phonon scattering.", "The grains' walls are taken to scatter every phonon.", "Wavevectors q are in the reciprocal axes of the conventional cell."], "caution": "The crystal's structure or ground state is in some doubt; see the notes after the results.", "structure": {"cell": {"a": 5.672, "c": 11.203}, "sites": [["Zn", "4a", 0, 0, 0], ["Ge", "4b", 0, 0, 0.5], ["As", "8d", 0.2509, 0.25, 0.125]], "relaxed_in": "r²SCAN", "starting_structure": "a measured one from the Crystallography Open Database"}, "values": {"conductivity_W_per_m_K": 8.9, "conductivity_by_axis_W_per_m_K": {"a": 8.8, "b": 8.8, "c": 9.2}, "isotopically_pure_conductivity_W_per_m_K": 9.0, "conductivity_in_100_nm_grains_W_per_m_K": 4.7, "lattice_thermal_diffusivity_mm2_per_s": 4.9, "isochoric_heat_capacity_MJ_per_m3_K": 1.81, "heat_carriers": {"median_free_path_nm": 96, "median_speed_km_per_s": 2.6, "median_lifetime_ps": 31, "percent_of_heat_capacity_that_carries_half_the_heat": 0.83}, "frequency_below_which_heat_is_carried_cm-1": {"50%": 46, "90%": 113}, "percent_of_heat_by_frequency_cm-1": {"0 to 20": 13, "20 to 40": 33, "40 to 60": 20, "60 to 80": 12, "80 to 100": 9, "100 to 120": 5, "120 to 140": 3, "140 to 160": 2, "over 160": 4}, "percent_of_heat_by_branch": {"1": 28, "2": 24, "3": 23, "4": 2, "5": 3, "6": 4, "7 to 24": 17}, "modes_that_carry_the_most_heat": [{"branch": 3, "at": "q = (1/11, 0, 0)", "equivalent_wavevectors": 4, "frequency_cm-1": 24, "speed_km_per_s": 4.5, "lifetime_ps": 160, "percent_of_heat": 5.0}, {"branch": 1, "at": "q = (1/11, 0, 1/5)", "equivalent_wavevectors": 8, "frequency_cm-1": 19, "speed_km_per_s": 2.3, "lifetime_ps": 260, "percent_of_heat": 3.8}, {"branch": 3, "at": "q = (1/11, 0, 1/5)", "equivalent_wavevectors": 8, "frequency_cm-1": 40, "speed_km_per_s": 4.8, "lifetime_ps": 55, "percent_of_heat": 3.5}, {"branch": 3, "at": "q = (0, 0, 1/5)", "equivalent_wavevectors": 2, "frequency_cm-1": 27, "speed_km_per_s": 4.5, "lifetime_ps": 170, "percent_of_heat": 3.0}, {"branch": 2, "at": "q = (1/11, 0, 0)", "equivalent_wavevectors": 4, "frequency_cm-1": 17, "speed_km_per_s": 3.0, "lifetime_ps": 180, "percent_of_heat": 2.5}, {"branch": 1, "at": "q = (1/11, 0, 0)", "equivalent_wavevectors": 4, "frequency_cm-1": 16, "speed_km_per_s": 3.1, "lifetime_ps": 160, "percent_of_heat": 2.3}, {"branch": 2, "at": "q = (1/11, 0, 1/5)", "equivalent_wavevectors": 8, "frequency_cm-1": 26, "speed_km_per_s": 3.1, "lifetime_ps": 83, "percent_of_heat": 2.3}, {"branch": 2, "at": "q = (1/11, 1/11, 1/5)", "equivalent_wavevectors": 8, "frequency_cm-1": 25, "speed_km_per_s": 2.4, "lifetime_ps": 130, "percent_of_heat": 1.9}], "heat_capacity_weighted_anharmonic_linewidth_percent_of_frequency": 1.6, "cubic_forces_at_classical_thermal_displacements_percent_of_harmonic": 24, "four_phonon_percent_of_heat_carrying_phonons_scattering": 16, "tunnelling_percent_of_conductivity": 3}, "ground_state": {"method": "r²SCAN", "program": "dft", "energy_above_hull_meV_per_atom": 0, "magnetic_order": "none"}, "notes_on_the_results": {"notes": ["The conductivity would be 20% higher without four-phonon scattering, and 1% lower in the relaxation-time approximation.", "Our own correction for the longest sound waves, which phono3py's mesh samples poorly, gives 13% of the conductivity.", "A separate calculation of its harmonic spectrum, by frozen waves, found no imaginary mode at its own wavevectors.", "The remaining notes are on the crystal's structure and ground state.", "Only estimates put some other structures of this formula higher, so one may still be lower. They rest partly on a stored DFT result in the DFT code's r²SCAN+rVV10, shifted by a fit to the scale of the DFT code's r²SCAN, and partly on a structure that a learned potential relaxed, and DFT didn't.", "At its size, the gap in r²SCAN is typically 20 to 40% too narrow, by our tests, and can be under half the real one."]}, "run_times": {"this_property": ["Drawing of randomly displaced supercells: 1 s on 4 vCPUs (Intel Xeon).", "r²SCAN single point, 54 runs: from 10 s (24 atoms, 32 k-points) to 50 s (40 atoms, 12 k-points) on 16 vCPUs, summing to 16 min.", "r²SCAN single point, 90 runs: from 19 s (24 atoms, 12 k-points) to 1.9 min (32 atoms, 12 k-points) on 4 vCPUs, summing to 80 min.", "r²SCAN DFPT permittivity and Born charges with their ground state (8 atoms, 200 k-points, 4,320-point k-mesh for the field's response in a reduced basis): 23 min on 32 vCPUs (Intel Xeon).", "phono3py and FourPhonon, phonon Boltzmann transport with three-phonon scattering and randomly sampled four-phonon processes, after a fit of force constants to given forces (8 atoms, 1,210 three-phonon q-points): 2.9 min on 16 vCPUs (Intel Xeon).", "Together these used 23 vCPU-hours."]}}